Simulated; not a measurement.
{"material": "amorphous SiO₂/largely crystalline HfO₂ with an oxide layer of 50% Ag and 50% Tl", "family": "dipole layers between amorphous silica and largely crystalline hafnia", "design": {"dopant": "Ag", "codopant": "Tl", "share": 50}, "added_cations_1e14_per_cm2": {"Ag": 3.63, "Tl": 3.63}, "method": "Learned potentials made this structure. NEP89 quenched the two films, and PET-MAD relaxed them, and then, with every mass set to 25 u, melted the middle of the stack at 5000 K, held it at 3200 K for 4.5 ps, cooled it to 1400 K in 9 ps and then to 100 K, and relaxed it. r²SCAN at 500 eV (PAW, Γ point, dipole correction) then relaxed it for up to 12 steps, towards 0.12 eV/Å. Atoms tagged 0 stayed where the potentials put them, and those tagged 2 moved as one body. The undoped stacks' and crystalline oxides' values were calculated beforehand in the DFT code, with the same PAW files. A threshold shift is the vacuum step of a blank, which is the same stack with a layer of HfO₂, less this stack's.", "check_against_measurements": "This method missed its check: for six elements, differences between mean shifts were 0.32 V off, where 0.25 was allowed and predicting no change gives 0.44. That supports a large change's direction, and not its size. The other quantities are unchecked. No measured shift was compared for Ag. No measured shift was compared for Tl.", "limits": "There is no silicon channel, gate metal or fixed charge, and the layer was put at the interface by hand. The potentials have no explicit long-range electrostatics. PET-MAD's energies favour large dipoles more than r²SCAN's do, so it probably exaggerates differences between layers. The slab's free faces can set its gap. The melt's height is fixed by an assumed volume for each oxide, which the added thickness mostly repeats.", "note": "This is one small glass. Its step scatters from glass to glass by 0.6 to 1.2 V, depending on the layer, so only the mean of many is a prediction. A state's shares are as the DFT code divides it among the atoms, and another division would give other shares.", "zero_of_the_shifts": "The blank only adds HfO₂ to HfO₂, which should shift nothing, yet its vacuum step lies 0.26 ± 0.05 V from that of the stack with no layer, for an unknown cause. So the zero of these shifts is unsure by about that much, and those from the blank were mostly more negative than the measured ones.", "threshold_shift_of_all_cells_V": {"mean": -0.949, "standard_error": 0.081, "cells": 123, "mean_from_the_stack_with_no_layer": -0.672}, "r2SCAN": {"vacuum_step_hafnia_less_silica_eV": -0.336, "slab_gap_eV": 2.517, "highest_filled_state_shares": {"O": 0.45, "Si": 0.01, "Hf": 0.02, "Tl": 0.18, "Ag": 0.34}, "lowest_empty_state_shares": {"O": 0.23, "Si": 0.01, "Hf": 0.02, "Tl": 0.57, "Ag": 0.17}, "threshold_shift_V": -1.505, "largest_force_left_eV_per_angstrom": 0.302, "dopants": {"Ag": {"effective_coordination_number": 2.14, "oxygen_bond_angstrom": 2.167, "share_of_its_oxygens_on_Si": 0.71, "share_of_its_oxygens_on_Hf": 0.43}, "Tl": {"effective_coordination_number": 2.65, "oxygen_bond_angstrom": 2.559, "share_of_its_oxygens_on_Si": 0.42, "share_of_its_oxygens_on_Hf": 0.58}}, "Si_O_Si_bridges": 44, "oxygens_on_one_Si": 8, "O_O_bonds": 0}, "structure_from_the_learned_potentials": {"cell_angstrom": [10.5, 10.5, 29.0], "elements": "O Si O Si O O Si Si O Si O Si O O O O Si O O O O Si Si O O O Si O O O O O Si O O O O Si O O O O Si O O Si Si Si O O O Si O O Si O O O O O O Si Si O O O O O Si Si Si Si O Hf O O Hf O O O Hf Hf O O O Hf O Hf O Hf O O Hf O O O O Hf O O O O O Hf Hf O O Hf Hf O O Hf Hf O Hf O O Hf O O O O O O O O Hf O Hf O Hf O O O O O O Hf O O O Hf Hf Hf O O Tl Tl Ag Tl Ag O Ag Tl O Ag", "tags": "001110000111110001010111100110010101011101101011111100110110000000000011112222222112121111212222121111112121222222222121111222211122121211112111111111111111", "positions_angstrom": [[10.264, 2.8, 5.435], [2.263, 7.018, 6.98], [4.014, 9.875, 14.317], [7.227, 10.423, 12.052], [5.805, 5.626, 14.7], [3.798, 2.827, 8.225], [10.419, 5.594, 7.475], [8.931, 3.667, 5.944], [3.517, 6.931, 5.977], [5.717, 6.199, 13.223], [6.168, 2.834, 9.656], [4.547, 2.569, 9.658], [7.762, 4.09, 11.399], [4.421, 0.986, 10.121], [2.628, 7.058, 8.56], [5.298, 7.05, 7.801], [6.586, 6.3, 8.393], [8.77, 10.071, 12.291], [7.691, 7.498, 8.458], [8.88, 6.406, 10.537], [1.378, 5.684, 6.797], [5.2, 7.53, 16.8], [5.302, 8.963, 14.115], [8.879, 2.415, 9.803], [1.681, 8.435, 10.566], [4.754, 1.205, 6.283], [3.985, 2.627, 6.62], [6.476, 9.785, 10.755], [6.366, 2.379, 15.02], [5.816, 10.239, 8.254], [1.142, 0.468, 6.066], [4.982, 7.656, 13.171], [9.658, 3.0, 8.505], [5.895, 8.245, 15.494], [2.437, 2.69, 6.072], [2.367, 4.704, 12.627], [10.167, 6.987, 8.252], [7.549, 5.668, 11.097], [3.764, 3.595, 10.637], [6.42, 9.935, 13.383], [7.506, 3.908, 5.158], [4.2, 8.804, 9.956], [5.208, 10.07, 9.78], [3.308, 9.922, 7.376], [9.939, 1.863, 12.854], [5.055, 7.336, 6.213], [0.592, 9.524, 9.965], [9.067, 7.466, 9.318], [6.416, 5.785, 9.918], [7.138, 1.55, 11.734], [9.604, 8.865, 9.874], [3.549, 4.923, 11.582], [1.452, 8.335, 6.472], [1.031, 9.946, 8.472], [3.021, 7.682, 9.983], [0.634, 10.066, 13.609], [5.306, 8.948, 5.99], [3.359, 6.377, 10.857], [4.964, 5.063, 12.355], [5.923, 6.235, 5.348], [10.247, 4.506, 8.658], [1.723, 9.815, 7.05], [6.281, 4.722, 5.919], [6.855, 5.044, 7.408], [4.933, 3.802, 5.991], [8.547, 2.899, 7.327], [9.44, 5.187, 6.254], [0.447, 2.175, 7.92], [0.943, 2.064, 6.351], [4.836, 10.209, 6.948], [10.246, 0.307, 12.51], [7.483, 2.694, 10.616], [5.912, 3.395, 18.137], [7.602, 9.47, 18.65], [0.624, 6.509, 23.779], [0.618, 8.951, 23.84], [9.373, 2.563, 23.418], [2.369, 6.558, 21.82], [4.119, 6.508, 23.777], [2.37, 1.311, 21.836], [2.369, 7.804, 23.409], [9.461, 6.987, 19.652], [7.154, 6.395, 12.475], [9.37, 9.283, 22.027], [5.872, 0.323, 18.262], [5.872, 2.563, 23.418], [4.236, 5.413, 20.068], [5.874, 1.742, 19.74], [2.609, 0.193, 18.078], [9.463, 1.465, 19.704], [5.867, 6.562, 21.819], [4.076, 2.664, 19.799], [0.623, 5.145, 22.302], [2.37, 4.029, 22.021], [7.621, 8.951, 23.842], [0.621, 3.707, 23.837], [7.673, 0.167, 20.245], [9.37, 7.807, 23.41], [7.689, 2.638, 19.875], [2.28, 5.488, 18.223], [4.033, 7.986, 19.739], [7.56, 7.962, 20.071], [0.769, 7.906, 19.416], [7.952, 4.125, 18.429], [4.12, 10.397, 22.318], [0.591, 0.224, 20.138], [9.373, 6.559, 21.823], [5.958, 4.084, 15.936], [7.622, 10.399, 22.32], [5.872, 4.033, 22.023], [7.622, 1.265, 23.795], [2.371, 2.56, 23.418], [0.62, 10.397, 22.319], [9.374, 4.029, 22.019], [7.624, 5.145, 22.3], [0.624, 1.264, 23.795], [4.119, 8.949, 23.838], [0.652, 4.128, 18.732], [4.122, 1.263, 23.794], [3.966, 3.901, 16.31], [2.201, 2.925, 18.168], [0.63, 2.73, 20.154], [0.691, 5.472, 20.272], [5.872, 9.287, 22.031], [7.624, 3.708, 23.833], [5.871, 1.315, 21.836], [5.87, 7.805, 23.409], [8.989, 8.156, 18.037], [4.183, 9.615, 18.493], [6.002, 8.282, 18.07], [4.12, 5.145, 22.301], [2.37, 9.284, 22.027], [7.402, 5.42, 19.97], [9.372, 1.31, 21.837], [3.731, 8.186, 16.97], [7.619, 6.51, 23.773], [4.109, 0.188, 20.229], [2.288, 1.443, 19.685], [9.595, 2.917, 18.161], [8.954, 0.354, 17.983], [4.12, 3.706, 23.834], [3.895, 4.115, 18.327], [2.35, 6.796, 19.754], [5.86, 6.788, 19.712], [9.553, 5.465, 18.378], [5.353, 6.036, 17.497], [2.004, 4.828, 15.225], [0.267, 9.238, 17.174], [2.27, 10.098, 15.619], [1.693, 8.021, 13.432], [0.932, 3.248, 12.666], [7.782, 4.456, 16.524], [7.758, 1.418, 16.489], [4.243, 1.769, 13.694], [0.482, 0.231, 11.017], [8.221, 2.406, 13.983]]}, "structure_after_r2SCAN": {"cell_angstrom": [10.5, 10.5, 29.0], "elements": "O Si O Si O O Si Si O Si O Si O O O O Si O O O O Si Si O O O Si O O O O O Si O O O O Si O O O O Si O O Si Si Si O O O Si O O Si O O O O O O Si Si O O O O O Si Si Si Si O Hf O O Hf O O O Hf Hf O O O Hf O Hf O Hf O O Hf O O O O Hf O O O O O Hf Hf O O Hf Hf O O Hf Hf O Hf O O Hf O O O O O O O O Hf O Hf O Hf O O O O O O Hf O O O Hf Hf Hf O O Tl Tl Ag Tl Ag O Ag Tl O Ag", "tags": "001110000111110001010111100110010101011101101011111100110110000000000011112222222112121111212222121111112121222222222121111222211122121211112111111111111111", "positions_angstrom": [[10.264, 2.8, 5.435], [2.263, 7.018, 6.98], [3.846, 10.157, 14.062], [7.193, 10.547, 12.044], [6.05, 6.066, 14.684], [3.798, 2.827, 8.225], [10.419, 5.594, 7.475], [8.931, 3.667, 5.944], [3.517, 6.931, 5.977], [5.773, 6.5, 13.209], [6.203, 2.866, 9.6], [4.578, 2.622, 9.656], [7.717, 4.163, 11.422], [4.427, 1.04, 10.113], [2.628, 7.058, 8.56], [5.298, 7.05, 7.801], [6.586, 6.3, 8.393], [8.72, 10.147, 12.267], [7.691, 7.498, 8.458], [8.901, 6.384, 10.494], [1.378, 5.684, 6.797], [5.19, 8.873, 17.132], [5.187, 9.304, 14.089], [8.879, 2.469, 9.819], [1.658, 8.465, 10.564], [4.754, 1.205, 6.283], [3.985, 2.627, 6.62], [6.436, 9.854, 10.783], [6.651, 3.136, 15.317], [5.816, 10.239, 8.254], [1.142, 0.468, 6.066], [5.028, 7.951, 13.181], [9.658, 3.0, 8.505], [5.686, 8.849, 15.584], [2.437, 2.69, 6.072], [2.458, 4.64, 12.701], [10.167, 6.987, 8.252], [7.539, 5.736, 11.079], [3.915, 3.7, 10.671], [6.359, 10.255, 13.408], [7.506, 3.908, 5.158], [4.178, 8.838, 9.945], [5.187, 10.108, 9.782], [3.308, 9.922, 7.376], [9.898, 1.931, 12.81], [5.055, 7.336, 6.213], [0.57, 9.549, 9.965], [9.07, 7.476, 9.308], [6.395, 5.798, 9.91], [7.12, 1.664, 11.739], [9.589, 8.878, 9.863], [3.594, 4.998, 11.649], [1.452, 8.335, 6.472], [1.031, 9.946, 8.472], [2.996, 7.711, 9.985], [0.584, 10.114, 13.564], [5.306, 8.948, 5.99], [3.31, 6.421, 10.89], [4.964, 5.307, 12.463], [5.923, 6.235, 5.348], [10.247, 4.506, 8.658], [1.723, 9.815, 7.05], [6.281, 4.722, 5.919], [6.855, 5.044, 7.408], [4.933, 3.802, 5.991], [8.547, 2.899, 7.327], [9.44, 5.187, 6.254], [0.447, 2.175, 7.92], [0.943, 2.064, 6.351], [4.836, 10.209, 6.948], [10.198, 0.368, 12.478], [7.482, 2.776, 10.609], [6.063, 4.761, 18.438], [7.727, 10.958, 18.93], [0.75, 8.09, 24.075], [0.745, 10.532, 24.137], [9.499, 4.144, 23.714], [2.496, 8.14, 22.116], [4.245, 8.089, 24.074], [2.497, 2.892, 22.132], [2.496, 9.386, 23.706], [9.565, 8.496, 19.911], [7.156, 6.618, 12.357], [9.496, 10.864, 22.323], [6.012, 1.817, 18.534], [5.999, 4.144, 23.714], [4.332, 6.959, 20.422], [6.02, 3.247, 20.026], [2.73, 1.727, 18.413], [9.608, 3.006, 20.021], [5.993, 8.143, 22.116], [4.212, 4.22, 20.09], [0.749, 6.727, 22.598], [2.497, 5.61, 22.317], [7.748, 10.532, 24.138], [0.747, 5.289, 24.133], [7.782, 1.717, 20.519], [9.496, 9.388, 23.707], [7.839, 4.188, 20.175], [2.416, 7.004, 18.518], [4.171, 9.533, 19.986], [7.635, 9.52, 20.356], [0.898, 9.433, 19.676], [8.077, 5.614, 18.696], [4.247, 11.979, 22.614], [0.738, 1.781, 20.458], [9.5, 8.14, 22.12], [6.174, 4.859, 16.204], [7.748, 11.98, 22.617], [5.998, 5.615, 22.319], [7.748, 2.847, 24.091], [2.497, 4.142, 23.715], [0.747, 11.979, 22.615], [9.501, 5.61, 22.315], [7.75, 6.726, 22.596], [0.75, 2.845, 24.091], [4.245, 10.53, 24.135], [0.78, 5.669, 19.028], [4.248, 2.844, 24.09], [4.206, 5.152, 16.621], [2.322, 4.459, 18.434], [0.771, 4.293, 20.454], [0.798, 7.035, 20.552], [5.998, 10.868, 22.327], [7.75, 5.289, 24.129], [5.998, 2.896, 22.132], [5.996, 9.386, 23.706], [9.127, 9.662, 18.33], [4.307, 11.169, 18.752], [6.18, 9.739, 18.163], [4.247, 6.726, 22.598], [2.496, 10.865, 22.324], [7.524, 6.974, 20.209], [9.498, 2.891, 22.134], [3.835, 9.754, 17.244], [7.745, 8.092, 24.069], [4.269, 1.739, 20.513], [2.439, 2.999, 19.984], [9.74, 4.423, 18.451], [9.22, 1.79, 18.361], [4.246, 5.287, 24.131], [4.055, 5.64, 18.6], [2.485, 8.324, 20.044], [5.953, 8.309, 20.004], [9.66, 6.974, 18.627], [5.276, 7.482, 18.008], [2.097, 4.815, 15.507], [0.545, 10.768, 17.568], [2.122, 10.594, 15.379], [1.786, 8.141, 13.508], [0.96, 3.254, 12.69], [7.842, 5.67, 16.756], [8.186, 2.613, 16.726], [4.61, 2.145, 13.81], [0.436, 0.278, 10.986], [8.266, 2.634, 13.993]]}, "run_times": ["melt and quench of 2 cells with the learned potential PET-MAD, 64 runs (156 atoms): 1,989 to 6,281 s each on 4 vCPUs (AMD EPYC, Intel Xeon).", "r²SCAN relaxation, 124 runs (156 atoms): 122 to 889 s each on 16 vCPUs (AMD EPYC, Intel Xeon).", "HSE06 single point, 4 runs (156 atoms): 450 to 810 s each on 16 vCPUs (AMD EPYC, Intel Xeon)."]}